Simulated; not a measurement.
{"formula": "YMgCu", "space_group": "Pnma", "property": "Bader charges", "method": {"name": "r²SCAN, with Bader's analysis of the density", "program": "our DFT code", "known_error": "In our tests on over 100 crystals, our DFT code's and VASP's mean charges of an element differed by 0.01 e in the median, and by about 0.3 e at most, in perchlorates, where our DFT code's match a calculation with all the electrons."}, "notes": ["A Bader charge is not an oxidation state: in a salt it's usually smaller, and in an alloy it also counts how the atoms share the space.", "Our own script averages the atoms' charges, and gives any maximum of the density on a bond between two like atoms of a non-metal or metalloid to those atoms.", "Electrons between the atoms, as in an electride, count as an atom's unless the density has a maximum there."], "caution": "The crystal's structure or ground state is in some doubt; see the notes after the results.", "values": {"mean_charges_e": {"Y": 1.43, "Mg": 1.01, "Cu": -2.44}, "mean_basin_volumes_Å3": {"Y": 17.9, "Mg": 11.2, "Cu": 34.2}}, "structure": {"cell": {"a": 6.006, "b": 4.895, "c": 8.613}, "sites": [["Y", "4c", 0.1956, 0.25, 0.0828], ["Mg", "4c", 0.0145, 0.25, 0.7171], ["Cu", "4c", 0.2054, 0.25, 0.4172]], "relaxed_in": "r²SCAN", "starting_structure": "a calculated one from the Open Quantum Materials Database"}, "ground_state": {"method": "r²SCAN", "program": "our DFT code", "energy_above_hull_meV_per_atom": 31, "magnetic_order": "none"}, "notes_on_the_results": {"notes": ["The remaining notes are on the crystal's structure and ground state.", "Another structure of this formula, one from the Materials Project in space group P-62m, lies 29 meV per atom below the crystal."]}, "run_times": {"this_property": ["Our DFT code, r²SCAN single point with Bader charges (12 atoms, 336 k-points): 60 s on 4 vCPUs (Intel Xeon)."]}}